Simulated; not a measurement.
{"formula": "VZn", "space_group": "P2_1/m", "property": "plasma frequency and Fermi velocity", "method": {"name": "r²SCAN", "program": "The DFT code and BoltzTraP2 26.3.1", "known_error": "In our tests on 28 metals, its plasma frequencies missed the measured ones by 13% in the median and were mostly too high, most of all in the magnets Fe and FeSn, at 1.7 and 2.6 times the measured."}, "notes": ["BoltzTraP2 interpolated the bands from 476 irreducible k-points. The sums over the Fermi surface are at 300 K, without spin–orbit coupling. The plasma frequency is Drude's, unscreened. All electrons are taken to have one mean free path λ, which isn't calculated. Correlations that make electrons heavier are left out.", "These are the figures of the magnetic order that is given, and can change much with that order.", "The remaining notes are on the crystal's structure and ground state.", "r²SCAN can give a metal moments that are too large, or that the real one lacks, and can choose the wrong order."], "values": {"plasma_frequency_eV": 1.96, "rms_fermi_velocity_1e5_m_per_s": 1.9, "resistivity_times_mean_free_path_1e-16_ohm_m2": 27.1, "lowest_plasma_frequency_eV": 1.21, "highest_plasma_frequency_eV": 2.86, "resistivity_times_mean_free_path_along_best_axis_1e-16_ohm_m2": 13.6, "resistivity_times_mean_free_path_along_worst_axis_1e-16_ohm_m2": 61.3}, "structure": {"cell": {"a": 5.294, "b": 4.278, "c": 7.655, "beta": 107.08}, "sites": [["V", "2e", 0.0366, 0.25, 0.4177], ["V", "2e", 0.5425, 0.25, 0.4383], ["V", "2e", 0.8789, 0.25, 0.7425], ["Zn", "2e", 0.231, 0.25, 0.0946], ["Zn", "2e", 0.3776, 0.25, 0.7489], ["Zn", "2e", 0.7336, 0.25, 0.0811]], "relaxed_in": "r²SCAN", "starting_structure": "a calculated one from the Open Quantum Materials Database"}, "ground_state": {"method": "r²SCAN", "program": "dft", "energy_above_hull_meV_per_atom": 71, "magnetic_order": "antiferromagnetic"}, "notes_on_the_results": {"notes": ["The plasma frequency is 2.86 eV along b, 1.36 at 4° from a and 1.21 at 4° from the normal to the ab plane, with a root mean square of 1.96. On their own k-mesh, these sums have 0.56 states per eV and atom at the Fermi level.", "The resistivity times λ is 13.6 × 10⁻¹⁶ Ω m² along b, 47.4 at 2° from the normal to the bc plane and 61.3 at 2° from c, with a harmonic mean of 27.1.", "The remaining notes are on the crystal's structure and ground state.", "Another structure of this formula, one from Alexandria in space group Cmme, lies 49 meV per atom below the crystal."]}, "run_times": {"this_property": ["r²SCAN single point with band energies, 5 runs (24 atoms, 288 k-points, spin-polarised): from 47 s (bands at 72 k-points) to 1.7 min (bands at 320 k-points) on 16 vCPUs (AMD EPYC), summing to 6.7 min.", "BoltzTraP2, band interpolation and Boltzmann transport, 3 runs (24 atoms, 22 bands): from 5 s (72 irreducible k-points) to 9 s (476 irreducible k-points) on 4 vCPUs (AMD EPYC), summing to 21 s.", "Together these used 1.8 vCPU-hours."]}}